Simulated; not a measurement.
{"formula": "Na2SrOsCl8", "space_group": "P2/m", "property": "magnetic ground state among collinear orders", "method": {"name": "r²SCAN+rVV10", "program": "dft", "known_error": "On insulators without a U in our tests, it told rightly whether a magnet has a net moment or is an antiferromagnet in 124 of 135, missed measured ordered moments by 0.4 μB on average, and gave an order to 9 of 22 that really have none. Its competing phases and elements may have used any of our builds. Put on one zero, their energies agreed within 0.13 meV per atom in nine of ten, but about one magnetic run in fifty ended in another state."}, "notes": ["The moments are spins alone, and a site's is that within a sphere whose radius is about 0.4 of its atom's shortest bond. That holds only a third to three quarters of a 4d or 5d ion's spin.", "A label such as Cl2 counts that element's sites, in the structure's order.", "The values with spin–orbit coupling rest on a further run, with no atom moved and the spins started along c. All the others leave it out.", "Without a U, the gap in r²SCAN+rVV10 of a compound with moments on an open d shell can be several times too narrow.", "With spin–orbit coupling a gap in r²SCAN+rVV10 is usually too narrow, so it needn't be nearer the real one than the gap without.", "The magnetic orders were compared without spin–orbit coupling, which is strong on Os, and can change which is lowest."], "caution": "Some of these results are doubtful; see the notes after them.", "structure": {"cell": {"a": 6.162, "b": 8.193, "c": 6.221, "beta": 90.14}, "sites": [["Na", "2i", 0, 0.2496, 0], ["Sr", "1g", 0.5, 0, 0.5], ["Os", "1h", 0.5, 0.5, 0.5], ["Cl", "2m", 0.2325, 0, 0.855], ["Cl", "2n", 0.2893, 0.5, 0.8066], ["Cl", "4o", 0.2732, 0.2973, 0.3511]], "relaxed_in": "r²SCAN+rVV10", "starting_structure": "a calculated one from the Alexandria database"}, "values": {"magnetic_order": "antiferromagnetic", "kind_of_order_is_decided_in_this_method": true, "net_moment_μB_per_formula_unit": 0.0, "site_moments_μB": {"Os": [1.15, -1.15], "Cl2": [0.1, -0.1]}, "with_spin_orbit": {"sizes_of_spin_moments_μB": {"Os": 1.09}}, "without_it_on_the_same_k_points": {"sizes_of_spin_moments_μB": {"Os": 1.15}}, "list_of_orders": [{"order": "the ground state's order (spins opposed in all of the Os–Os pairs at 6.16 Å, all at 6.22 Å and all at 8.19 Å)", "energy_meV_per_magnetic_atom": -7.1}, {"order": "spins opposed in all of the Os–Os pairs at 6.16 Å, all at 6.22 Å and none at 8.19 Å", "energy_meV_per_magnetic_atom": -7.0}, {"order": "spins opposed in none of the Os–Os pairs at 6.16 Å, all at 6.22 Å and all at 8.19 Å", "energy_meV_per_magnetic_atom": -7.0}, {"order": "spins opposed in none of the Os–Os pairs at 6.16 Å, all at 6.22 Å and none at 8.19 Å", "energy_meV_per_magnetic_atom": -6.9}, {"order": "parallel spins", "energy_meV_per_magnetic_atom": 0}]}, "ground_state": {"method": "r²SCAN+rVV10", "program": "dft", "energy_above_hull_meV_per_atom": 84}, "notes_on_the_results": {"notes": ["By their coarse meshes of k-points, the list's energies can be several meV off.", "Spins are opposed in all of the Os–Os pairs at 6.16 Å and in all at 6.22 Å. The spins form alternating (111) layers, 3.9 Å apart. With its spins parallel, the net moment is 2.00 μB per formula unit, which counts the spin outside the spheres too.", "This is the lowest state found from nine collinear starts. The list's distances and energies, per Os, are from rougher runs with fewer k-points, on the structure relaxed from parallel spins. With the full k-points, and relaxed only where that promised a gain, this state lies 7.1 meV per Os below parallel spins. Relaxing this order promised next to no gain, so its structure is the one to which the parallel start relaxed. The list leaves out further states, from −0.4 up.", "By the formula's charges, its Os has four 5d electrons, and in an octahedron spin–orbit coupling usually leaves such an ion with no moment (J = 0). So the real crystal may well have no moments on Os, and no order of them. In our tests K₂OsBr₆ and Ba₂YIrO₆ kept their moments even with the coupling, though both are really non-magnetic (Warzanowski et al., doi:10.1103/PhysRevB.108.125120, 2023; and Hammerath et al., arXiv:1707.06027, 2017)."]}}